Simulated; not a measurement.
{"formula": "BaSrAgBi", "space_group": "F-43m", "property": "phonon spectrum", "method": {"name": "harmonic phonons by finite displacements in r²SCAN+rVV10", "program": "The DFT code for the forces and phonopy 4.13 for the interpolation, with our own scripts for the force constants and sums", "known_error": "In our tests of r²SCAN on insulators without moments, the highest optical frequency at Γ, without any longitudinal shift, was typically 1.3% from the measured one (91 crystals) and the entropy at 298 K 1.2% (62), with nine in ten within about 6 and 4%, but one soft polar mode was 30% too low."}, "notes": ["The force constants are from frozen waves at 6 distinct wavevectors, on a superlattice that is at least 16 Å across.", "The LO–TO splitting is from Born charges and ε∞ found by perturbation theory with r²SCAN.", "The optical frequencies at Γ are without the shift of the longitudinal modes.", "The sums over the modes are given whether or not the crystal survives to each temperature, and leave out anharmonicity and thermal expansion.", "An instability between the calculated wavevectors could be missed, as could a weak one to a uniform strain.", "The Debye temperature is that of a Debye spectrum with the same mean frequency, and can lie far from the usual one, which rests on the sound waves.", "The dispersion's lines are in the reciprocal axes of the conventional cell, and run from Γ up to the wave that doubles the primitive cell. A point with * is interpolated, which is least sure for the lowest branches, and can make a real mode imaginary. At ζ = 0 the longitudinal modes have their shift for that direction.", "The vibrations are calculated without spin–orbit coupling, which can shift them with such heavy atoms."], "caution": "The crystal's structure or ground state is in some doubt; see the notes after the results.", "values": {"has_imaginary_modes": false, "highest_frequency_cm-1": 123, "optical_frequencies_at_gamma_cm-1": [55, 55, 55, 90, 90, 90, 101, 101, 101], "highest_longitudinal_frequency_at_gamma_cm-1": 109, "frequencies_at_zone_boundary_cm-1": {"X": [36, 36, 52, 54, 54, 56, 66, 66, 71, 111, 111, 123], "L": [41, 41, 49, 50, 50, 70, 85, 85, 86, 92, 102, 102]}, "dispersion_cm-1": {"(ζ, 0, 0)": {"ζ = 0": [0, 0, 0, 55, 55, 55, 90, 90, 100, 101, 101, 109], "ζ = 1/4*": [16, 16, 30, 53, 53, 55, 85, 85, 95, 104, 104, 111], "ζ = 1/2": [30, 30, 47, 49, 49, 60, 78, 78, 81, 108, 108, 117], "ζ = 3/4*": [37, 37, 49, 49, 51, 64, 69, 70, 70, 111, 111, 121], "ζ = 1": [36, 36, 52, 54, 54, 56, 66, 66, 71, 111, 111, 123]}, "(ζ, ζ, 0)": {"ζ = 0": [0, 0, 0, 55, 55, 55, 90, 90, 100, 101, 101, 109], "ζ = 1/4*": [22, 22, 40, 51, 53, 55, 81, 94, 96, 97, 102, 111], "ζ = 1/2": [34, 39, 44, 48, 55, 67, 70, 85, 94, 98, 102, 107], "ζ = 3/4*": [37, 45, 50, 51, 54, 58, 61, 72, 84, 103, 108, 117], "ζ = 1": [36, 36, 52, 54, 54, 56, 66, 66, 71, 111, 111, 123]}, "(ζ, ζ, ζ)": {"ζ = 0": [0, 0, 0, 55, 55, 55, 90, 90, 100, 101, 101, 109], "ζ = 1/8*": [15, 15, 26, 53, 54, 54, 90, 90, 95, 101, 101, 110], "ζ = 1/4*": [27, 27, 45, 52, 53, 53, 88, 88, 90, 102, 102, 107], "ζ = 3/8*": [37, 37, 48, 51, 51, 64, 86, 86, 87, 98, 102, 102], "ζ = 1/2": [41, 41, 49, 50, 50, 70, 85, 85, 86, 92, 102, 102]}}, "density_of_states": {"bin_width_cm-1": 10, "percent_of_modes": [0, 0, 2, 10, 17, 15, 11, 8, 8, 7, 16, 5, 0]}, "mean_frequency_cm-1": 70, "mean_frequency_by_element_cm-1": {"Ba": 79, "Sr": 87, "Ag": 49, "Bi": 65}, "debye_temperature_of_the_mean_frequency_K": 134, "widest_gap_cm-1": 0, "zero_point_energy_meV_per_atom": 13.0, "vibrational_free_energy_meV_per_atom": {"50 K": 10, "100 K": -1, "200 K": -39, "298 K": -89, "600 K": -288, "1000 K": -613}, "vibrational_entropy_J_per_K_mol_atoms": {"50 K": 13.5, "100 K": 27.8, "200 K": 44.3, "298 K": 54.1, "600 K": 71.4, "1000 K": 84.1}, "isochoric_heat_capacity_J_per_K_mol_atoms": {"50 K": 17.8, "100 K": 22.7, "200 K": 24.4, "298 K": 24.7, "600 K": 24.9, "1000 K": 24.9}, "isochoric_specific_heat_at_298_K_J_per_g_K": 0.182, "mean_on_site_force_constant_N_per_m": {"Ba": 56, "Sr": 42, "Ag": 16, "Bi": 59}, "rms_displacement_along_one_axis_at_298_K_Å": {"Ba": 0.122, "Sr": 0.128, "Ag": 0.18, "Bi": 0.118}, "rms_displacement_along_one_axis_at_0_K_Å": {"Ba": 0.043, "Sr": 0.05, "Ag": 0.058, "Bi": 0.038}}, "structure": {"cell": {"a": 8.171}, "sites": [["Ba", "4a", 0, 0, 0], ["Sr", "4b", 0.5, 0.5, 0.5], ["Ag", "4c", 0.25, 0.25, 0.25], ["Bi", "4d", 0.75, 0.75, 0.75]], "relaxed_in": "r²SCAN+rVV10", "starting_structure": "a calculated one from the Alexandria database"}, "ground_state": {"method": "r²SCAN+rVV10", "program": "dft", "energy_above_hull_meV_per_atom": 77, "magnetic_order": "none"}, "notes_on_the_results": {"notes": ["The zone's boundary is listed only where a wave doubles the cell. The softest mode there has 46% of its kinetic energy on Bi, 29% on Ag and 21% on Ba, and moves the atoms mostly across the wavevector. Ag moves furthest.", "The spectrum has no gap wider than 6 cm⁻¹.", "The remaining notes are on the crystal's structure and ground state.", "In r²SCAN+rVV10, a gap as narrow as this crystal's is often half the real one, or less."]}, "run_times": {"this_property": ["r²SCAN+rVV10 single point (4 atoms, 8×8×8 k-mesh): 11 s on 4 vCPUs (AMD EPYC).", "r²SCAN+rVV10 single point, 18 runs: from 7 s (4 atoms, 8×8×8 k-mesh) to 61 s (16 atoms, 128 k-points) on 16 vCPUs (AMD EPYC), summing to 9.2 min.", "r²SCAN DFPT permittivity and Born charges with their ground state (4 atoms, 7×7×7 k-mesh, 11×11×11 k-mesh for the density and further k-points of its own for the field's response): 2.7 min on 4 vCPUs (AMD EPYC).", "phonopy, phonon spectrum and thermal properties from given force constants (4 atoms): 2 s on 4 vCPUs (AMD EPYC).", "phonopy, phonon density of states from given force constants (4 atoms): 2 s on 4 vCPUs (AMD EPYC).", "phonopy, phonon dispersion from given force constants (4 atoms): 2 s on 4 vCPUs (AMD EPYC).", "Together these used 2.6 vCPU-hours."]}}